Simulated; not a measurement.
{"formula": "YTe3", "space_group": "Cmcm", "property": "sound speeds, the Debye temperature, and rough estimates of the thermal conductivity", "method": {"name": "Christoffel's equation for sound, starting from the crystal as relaxed in PBE", "program": "dft", "run_in": "PBE", "by_quantity": ["Debye temperature, longitudinal speed of sound, transverse speed of sound: PBE, from the elastic constants"], "in_general": "The elastic constants, from strained cells in the ground state's own method, give the speeds and the Debye temperature. Cahill's model gives the conductivity of a glass, and Slack's formula a rough one for the crystal, with no scattering calculated and the anharmonicity guessed from Poisson's ratio. In our test on 51 measured crystals, with r²SCAN's elastic constants, Slack's was typically off by a factor of 2.6, either way. The ground state's own program gives the stresses. Our own scripts fit the elastic constants to them, and apply the published formulas.", "caveats": ["PBE has no long-range dispersion forces, so any speed that rests on contacts between neutral layers, chains or molecules is unsure."]}, "notes": ["PBE has no long-range dispersion forces, so any speed that rests on contacts between neutral layers, chains or molecules is unsure."], "caution": "Some of these results are doubtful; see the notes after them.", "values": {"longitudinal_sound_speed_of_a_polycrystal_in_km/s": 2.43, "shear_sound_speed_of_a_polycrystal_in_km/s": 1.37, "Debye_mean_of_the_sound_speeds_in_km/s": 1.05, "highest_sound_speed_in_any_direction_in_km/s": 4.39, "lowest_sound_speed_in_any_direction_in_km/s": 0.63, "acoustic_impedance_of_a_polycrystal_in_MRayl": 14.9, "Debye_temperature_from_the_elastic_constants_in_K": 98, "least_lattice_thermal_conductivity_at_300_K_by_Cahill's_model_in_W/(m_K)": 0.28, "lattice_thermal_conductivity_at_300_K_by_Slack's_formula_in_W/(m_K)": null}, "structure": {"cell": {"a": 4.316, "b": 27.061, "c": 4.378}, "sites": [["Y", "4c", 0, 0.1735, 0.25], ["Te", "4c", 0, 0.2921, 0.25], ["Te", "4c", 0, 0.581, 0.25], ["Te", "4c", 0, 0.9187, 0.25]], "relaxed_in": "PBE", "starting_structure": "a calculated one from the Materials Project"}, "notes_on_the_results": {"notes": ["Sound, from the elastic constants by the DFT code's PBE: in a polycrystal 2.43 km/s lengthwise and 1.37 in shear, from a bulk modulus of 20.9 GPa, a shear modulus of 11.5 GPa and a density of 6.13 g/cm³. Its acoustic impedance is 14.9 MRayl.", "The three waves' speeds in km/s are 3.77, 2.71 and 0.63 along a; 1.17, 0.65 and 0.63 along b; 3.80, 2.71 and 0.65 along c. Over all directions they range from 0.63 to 4.39.", "Debye temperature: 98 K, from a mean speed of 1.05 km/s, which is over the single crystal's directions and weights the slowest waves most.", "Cahill's model gives 0.28 W/(m K) at 300 K for the conductivity that its lattice would have as a glass, which is roughly the least that it could have.", "In PBE it is a metal, whose electrons carry and scatter heat, so Slack's estimate is left out.", "A strain moves atoms by up to 0.13 Å, so a constant may depend on the strain's size."]}, "run_times": {"this_calculation": ["PBE relaxation in a fixed cell for the elastic constants, 15 runs (8 atoms, 16×16×16 k-mesh): from 64 s (3 steps) to 9.3 min (5 steps) on 16 vCPUs, summing to 69 min.", "PBE single point for the elastic constants (8 atoms, 16×16×16 k-mesh): 51 s on 16 vCPUs (Intel Xeon).", "Together these used 19 vCPU-hours."]}}